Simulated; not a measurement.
{"formula": "Sr3Ga3Ge2NbO14", "space_group": "P321", "property": "surface energy and band edges", "of": {"face": "(1 0 -1 1)", "terminations": ["Sr, with O at 0.11 Å beneath it as cut", "O, with Ga at 0.52 Å beneath it as cut"]}, "method": {"name": "r²SCAN on a slab", "program": "dft"}, "notes": ["The cut breaks 12.1 Sr–O (2.51 to 2.92 Å), 2.7 Ga–O (1.83 Å), 1.3 Ge–O (1.77 Å) and 1.3 Nb–O (1.99 Å) bonds per nm², for the two new faces together.", "The slab's two sides differ, so its energy and stress are their means, and any pair of numbers is in the order of the terminations.", "The slab is bare and stoichiometric. A learned potential (PET-OMat) chose its cut.", "The remaining notes are on the crystal's structure and ground state.", "In a wide-gap oxide of Ti, V, Nb, Ta, Mo or W, the gap in r²SCAN is typically 0 to 15% below the measured edge of absorption, by our tests."], "caution": "Some of these results are doubtful; see the notes after them.", "values": {"mean_surface_energy_J_per_m2": null, "ionisation_energy_eV": null, "electron_affinity_eV": null}, "structure": {"cell": {"a": 8.39, "c": 5.12}, "sites": [["Sr", "3e", 0.4247, 0, 0], ["Ga", "3f", 0.7519, 0, 0.5], ["Ge", "2d", "1/3", "2/3", 0.4686], ["Nb", "1a", 0, 0, 0], ["O", "2d", "1/3", "2/3", 0.8034], ["O", "6g", 0.0897, 0.2183, 0.7666], ["O", "6g", 0.1587, 0.6951, 0.3201]], "relaxed_in": "r²SCAN", "starting_structure": "a calculated one from the Materials Cloud three-dimensional crystals database, as copied in the data set Massive Atomic Diversity", "slab": {"atoms": 115, "thickness_A": 20.9, "surface_cell": {"a": 8.39, "b": 9.83, "gamma": 64.7}}}, "ground_state": {"method": "r²SCAN", "program": "dft", "energy_above_hull_meV_per_atom": 0, "magnetic_order": "none"}, "notes_on_the_results": {"notes": ["As cut, the slab has an electric field inside, from a polar cut or from charge that passes between its sides, and it wasn't relaxed. Another termination of this face needn't have one. Such a field tilts a slab's levels, and makes its energy depend on its thickness. So its figures are unreliable, and none is given as a value."], "on_the_method": {"known_error": "None applies, since it gives no value."}}, "run_times": {"this_property": ["The learned potential PET-OMat, first guess at the structure, which DFT may not use (23 atoms): 13 s on 4 vCPUs (AMD EPYC).", "The learned potential PET-OMat, screening and relaxations of candidate slabs, 4 runs (at most 128 atoms): from 1.7 min (1 face) to 13 min (12 faces) on 16 vCPUs (AMD EPYC), summing to 20 min.", "r²SCAN relaxation in a fixed cell, 5 runs (cell with vacuum): from 33 s (46 atoms, 8 k-points, 7 steps) to 4.6 min (115 atoms, 24 k-points, 6 steps) on 16 vCPUs (AMD EPYC), summing to 9.0 min.", "r²SCAN single point, 16 runs: from 13 s (46 atoms, 12 k-points, cell with vacuum) to 9.3 min (138 atoms, 36 k-points, cell with vacuum) on 16 vCPUs (AMD EPYC), summing to 49 min.", "r²SCAN single point, 5 runs: from 19 s (23 atoms, 48 k-points) to 39 s (23 atoms, 72 k-points) on 4 vCPUs (AMD EPYC), summing to 2.7 min.", "r²SCAN single point with band energies (69 atoms, 12 k-points, bands at 22 k-points, cell with vacuum): 74 s on 16 vCPUs (AMD EPYC).", "r²SCAN single point with band energies (23 atoms, 36 k-points, bands at 1 k-point): 15 s on 4 vCPUs (AMD EPYC).", "HSE06 single point with band energies (23 atoms, 36 k-points, bands at 5 k-points): 64 s on 16 vCPUs (AMD EPYC).", "HSE06 single point, 2 runs (cell with vacuum): 72 s (46 atoms, 6 k-points) and 5.3 min (69 atoms, 8 k-points) on 16 vCPUs (AMD EPYC).", "Together these used 23 vCPU-hours.", "These runs were for 5 cuts of its faces together."]}}